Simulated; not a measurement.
{"formula": "C23H18Ag2N12", "space_group": "P1", "property": "band gap", "method": {"name": "HSE06, without phonons or spin–orbit coupling, but for the values that name the coupling", "program": "dft", "known_error": "In our tests on 80 compounds of Cu or Ag, HSE06 missed the measured gap by 0.35 eV on average, and was usually too narrow."}, "notes": ["Coordinates of k are in the reciprocal axes of the conventional cell."], "values": {"band_gap_eV": 3.57, "gap_type": "indirect", "valence_top_at": "zone-boundary point k = (0, 0, 0.5)", "conduction_bottom_at": "Γ", "least_direct_gap_eV": 3.6, "least_direct_gap_at": "zone-boundary point k = (0, 0, 0.5)", "band_gap_with_spin_orbit_eV": 3.56}, "structure": {"cell": {"a": 7.672, "b": 8.268, "c": 10.307, "alpha": 105.32, "beta": 94.55, "gamma": 90.81}, "sites": [["Ag", "1a", 0.0104, -0.0051, -0.0057], ["Ag", "1a", 0.1789, 0.1987, 0.6596], ["C", "1a", 0.2102, 0.3764, 0.0049], ["C", "1a", 0.224, 0.6589, 0.9821], ["C", "1a", 0.2536, 0.3431, 0.3728], ["C", "1a", 0.3073, 0.5232, 0.0126], ["C", "1a", 0.3173, 0.1695, 0.3514], ["C", "1a", 0.3744, 0.9424, 0.4343], ["C", "1a", 0.3883, 0.0843, 0.2322], ["C", "1a", 0.4497, 0.8632, 0.3172], ["C", "1a", 0.4396, 0.0065, 0.8302], ["C", "1a", 0.4879, 0.5321, 0.05], ["C", "1a", 0.5725, 0.3812, 0.7325], ["C", "1a", 0.5798, 0.2297, 0.784], ["C", "1a", 0.5956, 0.9604, 0.885], ["C", "1a", 0.7025, 0.6698, 0.5986], ["C", "1a", 0.7373, 0.1785, 0.8356], ["C", "1a", 0.7451, 0.345, 0.3278], ["C", "1a", 0.8027, 0.1269, 0.4181], ["C", "1a", 0.8232, 0.2629, 0.213], ["C", "1a", 0.8764, 0.0388, 0.3011], ["C", "1a", 0.8819, 0.6744, 0.6396], ["C", "1a", 0.939, 0.8653, 0.283], ["C", "1a", 0.9641, 0.5366, 0.6673], ["C", "1a", 0.9793, 0.8215, 0.6495], ["N", "1a", 0.0348, 0.4232, 0.6914], ["N", "1a", 0.0556, 0.9459, 0.6551], ["N", "1a", 0.1315, 0.2534, 1], ["N", "1a", 0.1529, 0.7709, 0.9559], ["N", "1a", 0.309, 0.0948, 0.4515], ["N", "1a", 0.4318, 0.1401, 0.7801], ["N", "1a", 0.4555, 0.9334, 0.2148], ["N", "1a", 0.5545, 0.67, 0.5643], ["N", "1a", 0.6375, 0.5377, 0.0805], ["N", "1a", 0.7362, 0.2773, 0.4312], ["N", "1a", 0.7453, 0.0457, 0.8855], ["N", "1a", 0.8878, 0.1108, 0.1999], ["H", "1a", -0.039, 0.8349, 0.3795], ["H", "1a", 0.2298, 0.3759, 0.2774], ["H", "1a", 0.1335, 0.3556, 0.4242], ["H", "1a", 0.3664, 0.8821, 0.5151], ["H", "1a", 0.3185, 0.9358, 0.8262], ["H", "1a", 0.351, 0.4331, 0.4377], ["H", "1a", 0.391, 0.142, 0.1491], ["H", "1a", 0.441, 0.4303, 0.7356], ["H", "1a", 0.5057, 0.741, 0.3058], ["H", "1a", 0.6011, 0.8549, 0.929], ["H", "1a", 0.6655, 0.4783, 0.7927], ["H", "1a", 0.6062, 0.3515, 0.6277], ["H", "1a", 0.6894, 0.467, 0.3367], ["H", "1a", 0.7971, 0.0722, 0.5028], ["H", "1a", 0.8418, 0.775, 0.2182], ["H", "1a", 0.8591, 0.2478, 0.8372], ["H", "1a", 0.8342, 0.3203, 0.1308], ["H", "1a", 1.0601, 0.851, 0.2327]], "relaxed_in": "r²SCAN+rVV10", "starting_structure": "a measured one from the Crystallography Open Database"}, "ground_state": {"method": "r²SCAN+rVV10", "program": "dft", "energy_above_hull_meV_per_atom": 310, "band_gap_eV": 2.52, "magnetic_order": "none"}, "notes_on_the_results": {"notes": ["The gap with spin–orbit coupling is HSE06's, less the 0.01 eV that the coupling takes from the gap in r²SCAN on this structure."]}, "run_times": {"this_property": ["HSE06 single point with band energies (55 atoms, 18 k-points, bands at 6 k-points): 59 s on 32 vCPUs (AMD EPYC).", "r²SCAN single point, 2 runs (55 atoms): 17 s (18 k-points) and 52 s (72 k-points) on 16 vCPUs (AMD EPYC).", "r²SCAN single point with band energies, 2 runs (55 atoms, 18 k-points): 24 s (bands at 23 k-points) and 50 s (bands at 77 k-points) on 16 vCPUs (AMD EPYC).", "r²SCAN+SOC single point with band energies (55 atoms, 18 k-points, with a search for the band edges over many further k-points): 3.2 min on 16 vCPUs (AMD EPYC).", "Together these used 2.0 vCPU-hours.", "Of these, the runs added for a study of the band edges with spin–orbit coupling (methods run: r²SCAN, r²SCAN+SOC) used 89 vCPU-minutes.", "A calculation may also rest on runs that weren't added for it."]}}